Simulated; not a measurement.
{"series": "Selective deposition: HfCl₄ [hafnium tetrachloride], after each inhibitor, on two surfaces. The first is bare Cu(111), and the second is β-Si₃N₄(0001) with 6.0 OH and 6.0 NH per nm²", "what_changes": "the inhibitor", "about": "These values are gathered from the members' own records, and the series may have further members that aren't given here. A pair of members is compared in the methods that have both. The methods disagree on it if two put it in opposite orders, each by more than any stated margin, and it's otherwise too close to tell if one is within that margin. Signs are counted likewise. A percentage is null where the mean size is within the margin. Agreement between methods doesn't show that they're right.", "quantities": [{"quantity": "the inhibitor's binding energy on the first clean surface less that on the second, in eV, which is negative where the first binds it more strongly", "methods_and_checks": ["Plane-wave PAW DFT, on periodic slabs. Learned potentials quenched any glass and proposed the poses and paths, and r²SCAN+rVV10 refined the lowest, so it gives the structures, bond lengths and charges. The other functionals' energies are single points on those structures, with hybrids only where the slab has a gap. A lower pose or path may exist, and only a few sorts of first reaction were searched. This method's transition states missed our check against measurements: r²SCAN+rVV10 put 18 of 19, mostly of small molecules on silicon and metals, lower against the gas than experiments do, and was off by 0.38 eV on average (76% of their mean size, or 3.7 decades in a rate at 250 °C), and rev-vdW-DF2 by 0.30 eV (59%). A second check judged r²SCAN+rVV10's mean errors by pass marks that we fixed beforehand. Its measurements are mostly of small molecules, and its desorptions mostly of weakly bound ones, near 200 K. The 55 free-energy barriers to desorption from metals were 22% off, mostly too high, which passes, but is no better than guessing one value for all (rev-vdW-DF2 was 30% off, mostly too low, and misses). Without Au and Ag r²SCAN+rVV10's error is 32%, which would miss. The 31 on bare oxides and graphite were 18% off, which passes (rev-vdW-DF2 was 29% off, and misses). The 20 prefactors of desorption were 1.5 decades off, mostly too high, which only just passes, but is no better than guessing one value for all. The 16 free-energy barriers to a first reaction on metals were 26% off, mostly too low, which misses (rev-vdW-DF2 was 26% off, mostly too low, and misses). The 14 free-energy barriers to a layer's decomposition on metals were 51% off, mostly too high, which misses, and is no better than guessing one value for all (rev-vdW-DF2 was 50% off, and misses). The worst was four times too high, in a perfect layer that left its fragments no free site, and 3 more layers gave no value. The 10 chances that a precursor reacts at a collision were 4.2 decades off, too high in 8, which misses, and is no better than guessing one value for all (rev-vdW-DF2 was 4.0 decades off, too high in 8, and misses). About half of those references are our estimates from the dose that saturates a face, whereas the calculation is for its best site. The 12 chances that H₂ or CH₄ reacts at a collision with a metal were 1.6 decades off, too high in 12, which passes (rev-vdW-DF2 was 1.0 decades off, too high in 10, and passes). The 43 full layers' densities were 27% off, which misses. On metals the outcome was right for 42 of 43 molecules that react on heating, and 18 of 27 that leave whole, which misses. Another 5 of its slowest cases hadn't ended. No rate was checked for a precursor of Mo, Ru or Hf, on a native oxide, or for any precursor on a layer. These are calculated steps on ideal slabs, and no forecast of whether or where a film grows, even where the methods agree. A rule that we built on such steps called 22 of 50 published cases of selective deposition rightly (44%), where always saying “no selectivity” gets 25."], "members": [{"member": "AcOH [acetic acid]", "r²SCAN+rVV10": 0.16, "rev-vdW-DF2": 0.26, "optB88-vdW": 0.31}, {"member": "BuSH [butanethiol]", "r²SCAN+rVV10": -0.52, "rev-vdW-DF2": -0.36, "optB88-vdW": -0.28}, {"member": "EtOH [ethanol]", "r²SCAN+rVV10": 0.14, "rev-vdW-DF2": 0.26, "optB88-vdW": 0.3}, {"member": "Hacac [acetylacetone (enol)]", "r²SCAN+rVV10": -0.01, "rev-vdW-DF2": 0.16, "optB88-vdW": 0.21}, {"member": "SiMe₂(NMe₂)₂ [bis(dimethylamino)dimethylsilane]", "r²SCAN+rVV10": -0.17, "rev-vdW-DF2": 0.15, "optB88-vdW": 0.2}, {"member": "SiMe₃(NMe₂) [(dimethylamino)trimethylsilane]", "r²SCAN+rVV10": 0.01, "rev-vdW-DF2": 0.26, "optB88-vdW": 0.29}, {"member": "aniline", "r²SCAN+rVV10": -0.4, "rev-vdW-DF2": -0.17, "optB88-vdW": -0.1}, {"member": "hexyne [3-hexyne]", "r²SCAN+rVV10": -1.25, "rev-vdW-DF2": -0.84, "optB88-vdW": -0.61}, {"member": "pyridine", "r²SCAN+rVV10": -0.18, "rev-vdW-DF2": -0.01, "optB88-vdW": 0.04}], "agreement": {"margin": 0.05, "all methods": {"on_each_member's_sign": {"agree": 5, "disagree": 1, "too_close_to_tell": 3}, "on_each_pair's_order": {"agree": 30, "disagree": 0, "too_close_to_tell": 6}}, "rev-vdW-DF2 against r²SCAN+rVV10": {"on_each_member's_sign": {"agree": 5, "disagree": 1, "too_close_to_tell": 3}, "on_each_pair's_order": {"agree": 30, "disagree": 0, "too_close_to_tell": 6}, "mean_difference": 0.214, "mean_absolute_difference_as_percent_of_the_mean_size": 68.0, "mean_absolute_difference_in_changes_between_members_as_percent_of_their_mean_size": 24.2}, "optB88-vdW against r²SCAN+rVV10": {"on_each_member's_sign": {"agree": 5, "disagree": 1, "too_close_to_tell": 3}, "on_each_pair's_order": {"agree": 30, "disagree": 0, "too_close_to_tell": 6}, "mean_difference": 0.287, "mean_absolute_difference_as_percent_of_the_mean_size": 90.8, "mean_absolute_difference_in_changes_between_members_as_percent_of_their_mean_size": 32.6}}}]}